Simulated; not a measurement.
{"formula": "K2SrU2O7", "space_group": "I4/mmm", "property": "effective masses", "method": {"name": "r²SCAN+U without spin–orbit coupling or phonons, as the bare bands' conductivity masses, averaged over each edge's carriers at 300 K", "program": "The DFT code and BoltzTraP2 26.3.1"}, "notes": ["A carrier's mass is the harmonic mean over directions.", "The distance to the next band is the least at one k-point, among the states within 0.1 eV of the edge.", "The moments are held in their order, which a real crystal may have lost at 300 K. Another order, even of nearly the same energy, can halve or double a heavy mass.", "Values are capped at 50 mₑ. A heavier mass is only rough, and the interpolation's noise can make it far too light.", "These masses can depend strongly on the U, and with the same U two codes differed by a quarter in one of our tests. Real carriers in such a crystal may hop as small polarons, which are left out.", "In reality an actinide's 5f bands are much changed by spin–orbit coupling and by correlation, which are left out, so the figures for any edge that is made of them are only a rough guide.", "The remaining notes are on the crystal's structure and ground state.", "The ground state's moments on uranium are the spins alone, without the orbital moments that spin–orbit coupling brings. The real moments on uranium, and their order, may be quite different, or they may vanish.", "In our tests on UO₂, CeO₂ and CeF₃, the gap in r²SCAN+U was about 1 to 3 eV too narrow (against the measured gaps in Chen and Kaltsoyannis, J. Phys. Chem. C 126, 11426, 2022; Lukens et al., Chemical Science, 2023; and Itoh et al., Journal of Luminescence, 2009).", "With spin–orbit coupling a gap in r²SCAN+U is usually too narrow, so it needn't be nearer the real one than the gap without.", "r²SCAN+U can choose the wrong magnetic order, or give one to a crystal that really has none."], "caution": "Some of these results are doubtful; see the notes after them.", "values": {"electron_mass_mₑ": 4.6, "electron_masses_by_direction_mₑ": {"in the ab plane": 3.1, "along c": "over 50"}, "electron_density_of_states_mass_mₑ": 13, "effective_density_of_conduction_states_at_300_K_per_cm3": 1.2e+21, "distance_to_the_next_conduction_band_of_its_spin_eV": 0.0, "hole_mass_mₑ": "over 50", "hole_masses_by_direction_mₑ": {"in the ab plane": "over 50", "along c": "over 50"}, "hole_density_of_states_mass_mₑ": 36, "effective_density_of_valence_states_at_300_K_per_cm3": 5.5e+21, "distance_to_the_next_valence_band_of_its_spin_eV": 0.0}, "structure": {"cell": {"a": 4.338, "c": 22.082}, "sites": [["K", "4e", 0, 0, 0.1935], ["Sr", "2a", 0, 0, 0], ["U", "4e", 0, 0, 0.4026], ["O", "2b", 0, 0, 0.5], ["O", "4e", 0, 0, 0.3125], ["O", "8g", 0, 0.5, 0.0848]], "relaxed_in": "r²SCAN+U (U = 1 eV on uranium)", "starting_structure": "a calculated one from the Alexandria database"}, "ground_state": {"method": "r²SCAN+U", "program": "dft", "energy_above_hull_meV_per_atom": 34, "magnetic_order": "antiferromagnetic"}, "notes_on_the_results": {"notes": ["Electrons: 3.07 mₑ in the ab plane and over 1400 along c, with a harmonic mean of 4.60. Their density-of-states mass, with all bands and valleys, is 12.9 mₑ. Two bands of one spin meet at the edge, to within 5 meV.", "Holes: 150 mₑ in the ab plane and over 100000 along c, with a harmonic mean of 230. Their density-of-states mass, with all bands and valleys, is 36.4 mₑ. Two bands of one spin meet at the edge, to within 5 meV.", "The magnetic cell is twice as large as the crystal's primitive cell. That folds the bands, so the next band can be the same one, brought from another wavevector."], "on_the_method": {"known_error": "We have no test on magnets or on bands as narrow as its electrons' and holes', whose masses depend strongly on the functional and the U, and whose real carriers often hop as small polarons."}}, "run_times": {"this_property": ["r²SCAN+U single point with band energies, 5 runs (24 atoms, 100 k-points, spin-polarised): from 94 s (bands at 35 k-points) to 3.9 min (bands at 320 k-points) on 16 vCPUs, summing to 14 min.", "BoltzTraP2, band interpolation and Boltzmann transport (24 atoms, 22 bands, 390 irreducible k-points): 5 s on 4 vCPUs (AMD EPYC).", "Together these used 3.6 vCPU-hours."]}}